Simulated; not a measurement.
{"formula": "Sn5AsTe4", "space_group": "I4/mmm", "property": "orbital make-up of the electronic states", "method": {"name": "r²SCAN+rVV10, with Löwdin's projections of the states", "program": "our DFT code", "known_error": "In our tests on 61 crystals, our DFT code and VASP agreed within 0.05 eV on a centre and 1 point on a share nine times in ten, but another choice of orbitals often changes a share by 10 to 60% of itself, and typically moves a centre by 0.1 eV, or by 0.3 for an early metal's d and 0.7 for a metal's p."}, "notes": ["Our DFT code projects the states on free atoms' orbitals, made orthogonal by Löwdin's method, and our own script averages over energy, so counts and shares are approximate.", "A shell's centre is the mean energy of the middle 80% of its filled states, over all its element's atoms, and its marks are the means around their 10% and 90% points. Its count includes its share of the bonds, so a formally empty shell has one too.", "Energies are from the Fermi level, and states are counted down to −17 eV. A shell may have gaps between its marks, so its centre is a mean and needn't be a level. Weight in a distant band can pull a mark far out, and the centre too.", "Densities of states are of both spins, and are converged to about 5%, except beside narrow peaks and in dips. Those at the Fermi level are averaged over about 0.1 eV, so beside a steep edge they take in its tail.", "The rest of the states lies in shells that aren't named, such as most elements' outer s, or in no orbital, as between the atoms.", "These states are calculated without spin–orbit coupling, which would split Sn 5p and Te 5p."], "structure": {"cell": {"a": 4.38, "c": 31.204}, "sites": [["Sn", "2a", 0, 0, 0], ["Sn", "4e", 0, 0, 0.2017], ["Sn", "4e", 0, 0, 0.4098], ["As", "2b", 0, 0, 0.5], ["Te", "4e", 0, 0, 0.1], ["Te", "4e", 0, 0, 0.3015]], "relaxed_in": "r²SCAN+rVV10", "starting_structure": "a calculated one from the Alexandria database"}, "values": {"filled_shells": {"Sn 5s": {"electrons_per_atom": 1.8, "centre_eV": -6.26, "lower_mark_eV": -9.6, "upper_mark_eV": -1.0}, "Sn 5p": {"electrons_per_atom": 2.0, "centre_eV": null, "lower_mark_eV": null, "upper_mark_eV": -1.0}, "As 4s": {"electrons_per_atom": 1.7, "centre_eV": -10.38, "lower_mark_eV": -11.4, "upper_mark_eV": -5.6}, "As 4p": {"electrons_per_atom": 3.6, "centre_eV": -2.52, "lower_mark_eV": -6.7, "upper_mark_eV": -0.5}, "Te 5s": {"electrons_per_atom": 1.8, "centre_eV": -11.45, "lower_mark_eV": -12.4, "upper_mark_eV": -7.1}, "Te 5p": {"electrons_per_atom": 4.3, "centre_eV": -3.03, "lower_mark_eV": -6.6, "upper_mark_eV": -0.9}}, "states_at_the_fermi_level_per_eV_per_atom": 0.37, "mean_states_per_eV_per_atom_in_ranges_from_the_fermi_level": {"−1.5 to 0 eV": 0.49, "−0.3 to 0 eV": 0.45, "0 to 0.3 eV": 0.28, "0 to 1.5 eV": 0.27}, "shares_at_the_fermi_level_percent": {"Te 5p": 30, "Sn 5p": 23, "Sn 5s": 21, "As 4p": 21, "Te 5s": 2, "As 4s": 1, "the rest": 3}, "states_at_the_fermi_level_per_eV_per_atom_of_its_element": {"Sn 5s": 0.16, "Sn 5p": 0.17, "As 4s": 0.031, "As 4p": 0.77, "Te 5s": 0.019, "Te 5p": 0.28}}, "ground_state": {"method": "r²SCAN+rVV10", "program": "our DFT code", "energy_above_hull_meV_per_atom": 45, "magnetic_order": "none"}, "notes_on_the_results": {"notes": ["Part of Sn 5p lies far down, among the s bands, which pull its lower mark down to −10.9 eV, and can pull its centre too, which comes out at −3.80 eV, so neither is given as a value.", "Within 1.5 eV of the Fermi level the density of states, per eV and atom and averaged over about 0.1 eV, is highest (0.71) at the upper end of that range. Within 1.5 eV of the Fermi level it is lowest (0.002) at +0.70 eV."]}, "run_times": {"this_property": ["Our DFT code, r²SCAN+rVV10 single point with density of states (10 atoms, 8×8×8 k-mesh, 15×15×15 k-mesh for the density of states): 44 s on 16 vCPUs (AMD EPYC)."]}}